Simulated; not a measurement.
{"formula": "Sc3MgCo8", "space_group": "R3m", "property": "magnetocrystalline anisotropy and orbital moments", "method": {"name": "r²SCAN with spin–orbit coupling, in the projected form, by second variation, summed by tetrahedra, without the spins' canting", "program": "dft", "known_error": "On 20 ferromagnetic metals in our tests, given their measured structures and orders, it had the measured easy direction for 16 and the anisotropy constant within a factor of two for 10, but another order can reverse its sign. r²SCAN has no unique form for spins that can tilt. On 60 random magnets with small cells, in the DFT code but with smearing, older PAW data and coarser k-meshes, the spin–orbit part in its multicollinear form, which we trust less, differed from the projected form's by a median of 21%, and had the other sign for 6."}, "notes": ["The anisotropy is for 0 K, and includes the dipolar energy. We haven't tested the orbital moments against measurements.", "An element's sites are numbered as they come in the structure.", "The remaining notes are on the crystal's structure and ground state.", "r²SCAN can give a metal moments that are too large, or that the real one lacks, and can choose the wrong order."], "caution": "Some of these results are doubtful; see the notes after them.", "values": {"anisotropy_constant_MJ_per_m3": 0.051, "anisotropy_energy_meV_per_magnetic_atom": 0.0065, "easy_axis": "c", "direction_is_clear_of_the_k_point_error": false, "spin_magnetisation_T": 0.72, "orbital_moments_μB": {"spins along c": {"Sc1": -0.016, "Sc2": -0.015, "Sc3": -0.018, "Co1": 0.083, "Co2": 0.087, "Co3": 0.081, "Co4": 0.083}, "spins along a": {"Sc1": -0.016, "Sc2": -0.015, "Sc3": -0.018, "Co1": 0.079, "Co2": 0.079, "Co3": 0.086, "Co4": 0.082}}}, "structure": {"cell": {"a": 4.877, "c": 23.757}, "sites": [["Sc", "3a", 0, 0, 0], ["Sc", "3a", 0, 0, 0.1273], ["Sc", "3a", 0, 0, 0.5046], ["Mg", "3a", 0, 0, 0.6277], ["Co", "3a", 0, 0, 0.3138], ["Co", "3a", 0, 0, 0.8146], ["Co", "9b", 0.1669, 0.8331, 0.3973], ["Co", "9b", 0.1648, 0.8352, 0.8982]], "relaxed_in": "r²SCAN", "starting_structure": "a calculated one from the Alexandria database"}, "ground_state": {"method": "r²SCAN", "program": "dft", "energy_above_hull_meV_per_atom": 0, "magnetic_order": "ferromagnetic"}, "notes_on_the_results": {"notes": ["Spin–orbit coupling is added to the collinear state by second variation. In r²SCAN the spin moments within atomic spheres are Sc1 −0.41, Sc2 −0.44, Sc3 −0.41, Mg −0.10, Co1 1.74, Co2 1.65, Co3 1.68, Co4 1.64 μB. The magnetic atoms are taken to be those of Co1, Co2, Co3 and Co4.", "The easy axis comes out as c. Spins at right angles to it, along a, cost 0.0065 meV per magnetic atom more, so K = 0.051 MJ/m³, to within about 0.032 from the k-points and how they are summed. K is too near its error, so which direction is easier isn't settled.", "In meV per magnetic atom, the energy along a less that along c is made of +0.0109 from spin–orbit coupling in second variation with smearing, −0.0048 from removing the smearing and +0.0005 from the dipolar fields between the atoms (without a sample's shape). Half the change in each element's spin–orbit energy is Sc +0.0009, Mg +0.0000, Co +0.0098. That splits what two elements cause together equally between them, and would add up to the first part if second order were exact.", "Orbital moments are means over a site's atoms, projected on orthogonalised (Löwdin) atomic orbitals, in second variation, and positive where parallel to the atom's spin.", "The anisotropy field 2|K|/M would be 0.180 T and the hardness 0.35, but no field, magnetic hardness or energy product is given as a value, since K's sign isn't settled.", "The dipolar part is summed over the spin density of the run without spin–orbit coupling. It leaves out each atom's field on itself, taking an atom to be all the points that lie nearest to it.", "In its projected form, r²SCAN sees the spin density only along the direction that is being tested, so a tilt of the spins away from that direction has no exchange field. Symmetry lets the spins cant when they lie along some of these directions. The projected form leaves out the energy of that canting, which can exceed the whole anisotropy, and reverse its sign.", "The finest k-mesh has 2,048 points. The directions' energies are summed on it by tetrahedra, which have no smearing but converge more slowly with the k-mesh. The density, the spin and orbital moments and the elements' shares have a Gaussian smearing of 0.1 eV. The PAW data and the cutoff, of 561 eV, are the defaults of the DFT code."]}, "run_times": {"this_property": ["r²SCAN single point (12 atoms, 256 k-points, spin-polarised): 56 s on 4 vCPUs (Intel Xeon).", "NumPy and SciPy, dipolar sum over the spin density: 8 s on 4 vCPUs (Intel Xeon).", "r²SCAN single point with force-theorem magnetic anisotropy, continued from the converged state (12 atoms, 256 k-points, 2,048-point k-mesh for the non-self-consistent bands, spin-polarised): 6.6 min on 4 vCPUs (Intel Xeon).", "Together these used 31 vCPU-minutes."]}}